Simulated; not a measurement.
{"formula": "Y2Au3Zn4Al", "space_group": "P-4m2", "property": "optical response and colour of a metal", "method": {"name": "r²SCAN", "program": "dft", "known_error": "In our tests on 21 metals, its reflectance near 633 nm missed the measured one by 4 percentage points in the median, but by 19 to 28 in copper, TiN and AuAl₂, and in an earlier test by 38 in VN."}, "notes": ["The spectrum is that of independent particles, without local fields or spin–orbit coupling. The free electrons' damping isn't calculated, but taken as 0.1 eV. The transitions between bands are smeared by 0.1 eV, and their lifetimes, which would smooth peaks and dips, are left out.", "A reflectance is a flat surface's at normal incidence, and the colour is that of its mirror reflection in daylight. They and ε are means over polarisations. The film is free-standing and has that mean ε, and the sunlight is AM1.5G. The sphere is far smaller than the wavelength, and a value for a range is a mean over photon energy.", "r²SCAN puts the filled d bands of Au too high, so any transitions from them begin too low, in a true metal by some tenths of an eV.", "The lowest plasmon is taken as the first energy at which ε₁ rises through zero with an ε₂ under 2, or under 5 if that zero is sharp. The strongest peak of energy loss can lie far higher. Over 8 eV ε₁ often grazes zero, so the plasmon can be many eV wide, and another zero could have counted. Its energy hasn't been tested against measurement."], "values": {"unscreened_plasma_energy_of_free_electrons_eV": 5.79, "least_unscreened_plasma_energy_over_polarisations_eV": 4.39, "polarisation_of_plasmon_and_onset": "across c", "lowest_plasmon_eV": 12.91, "interband_onset_eV": null, "reflectance_percent": {"450 nm": 44, "550 nm": 57, "633 nm": 68, "650 nm": 71}, "permittivity_at_633_nm": {"ε1": -9.7, "ε2": 9.2}, "interband_ε2": {"0.5 eV": 99, "0.75 eV": 46, "1 eV": 29, "1.25 eV": 17, "1.5 eV": 12, "2 eV": 8.6, "3 eV": 8.7, "5 eV": 6.6}, "plasmonic_quality_−ε1/ε2_at_633_nm": 1.1, "colour_CIELAB": {"L*": 80, "a*": 5, "b*": 13, "C*": 14}, "sunlight_absorbed_by_an_opaque_piece_percent": 30, "daylight_through_a_10_nm_film_percent": 43, "width_of_hyperbolic_range_eV": 0.0, "absorption_of_a_small_sphere_in_water_um2_per_um3": {"400 to 700 nm": 27, "700 to 1350 nm": 4.0}, "mean_interband_ε2_from_800_to_2500_nm": 35}, "structure": {"cell": {"a": 4.013, "c": 11.712}, "sites": [["Y", "2g", 0, 0.5, 0.2439], ["Au", "1a", 0, 0, 0], ["Au", "2g", 0, 0.5, 0.6459], ["Zn", "1c", 0.5, 0.5, 0.5], ["Zn", "1d", 0, 0, 0.5], ["Zn", "2g", 0, 0.5, 0.8609], ["Al", "1b", 0.5, 0.5, 0]], "relaxed_in": "r²SCAN", "starting_structure": "a calculated one from the Alexandria database"}, "ground_state": {"method": "r²SCAN", "program": "dft", "energy_above_hull_meV_per_atom": 42, "magnetic_order": "none"}, "notes_on_the_results": {"notes": ["The free electrons' plasma energy is 5.79 eV (6.4 across c and 4.4 along c). The plasmon is given for light polarised across c, where the crystal conducts best. That polarisation's ε₁ first rises through zero at 3.54 eV, but with an ε₂ of 8.0 that is too damped to count as a plasmon. The lowest zero that is sharp, or has little loss, is the plasmon at 12.91 eV.", "Up to 8 eV, the mean ε₂ of the transitions between bands has a local peak of 11 at 3.8 eV. For light polarised across c, the ε₂ of the transitions between bands is already over 1 at 0.3 eV, the lowest energy that is looked at, so no onset is given. A clear window, in which it stays under 1 just above the plasmon, is looked for only where the plasmon lies under 5 eV.", "At 633 nm, by axis, ε is −11 + 8.8i across c and −7.2 + 9.9i along c. Depending on the polarisation, it reflects 72% across c and 61% along c, a contrast of 10 points by the unrounded values.", "The absorption of a small sphere of it in water has no strong, clear peak between 0.5 and 5 eV, but rises to 76 μm² per μm³ by 5 eV. The sphere's plasmon needs ε₁ near −3.5 and a small ε₂.", "From 2.38 eV to 3.54 eV, ε₁ is negative for one polarisation and positive for another. But to count as hyperbolic it has to be larger in size than ε₂ in both, and no such range is 0.05 eV wide. Within that stretch it comes nearest at 3.24 eV, where ε is −1.2 + 8.1i across c and 2.3 + 10i along c."]}, "run_times": {"this_property": ["r²SCAN single point with independent-particle optics (10 atoms, 324 k-points, 162-point k-mesh for the optics, 134 bands, k·p interpolation between the k-points): 99 s on 4 vCPUs (AMD EPYC)."]}}